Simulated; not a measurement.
{"formula": "Ag6AuSn", "space_group": "P-6m2", "property": "Mössbauer parameters", "of": {"nucleus": "197Au"}, "method": {"name": "r²SCAN", "program": "dft", "known_error": "Those of linear gold(I) were 11 to 38% too small, and those of square-planar gold(III) up to 1.9 mm/s off, most of all where the measured one is near zero."}, "notes": ["Spin–orbit coupling is left out, which can move the gradients at and beside Au and Sn. In our tests it moved some heavy elements' by next to nothing, and Bi's in Bi₂Se₃ by over half."], "caution": "Some of these results are doubtful; see the notes after them.", "values": {"sites": {"Au": {"isomer_shift_mm_per_s": null, "quadrupole_splitting_mm_per_s": -0.21}}}, "structure": {"cell": {"a": 5.877, "c": 4.821}, "sites": [["Ag", "3j", 0.5023, 0.4977, 0], ["Ag", "3k", 0.8329, 0.1671, 0.5], ["Au", "1a", 0, 0, 0], ["Sn", "1d", "1/3", "2/3", 0.5]], "relaxed_in": "r²SCAN", "starting_structure": "a calculated one from the Alexandria database"}, "ground_state": {"method": "r²SCAN", "program": "dft", "energy_above_hull_meV_per_atom": 20, "magnetic_order": "none"}, "notes_on_the_results": {"notes": ["The parameters are for atoms at rest. Velocities are for the γ ray of 77.3 keV. The splitting has the sign of eQVzz, for the ground level's tabulated quadrupole moment Q of +547 mb (Stone, IAEA, INDC(NDS)-0833, 2021).", "At Au the isomer shift comes out as +1.38 mm/s.", "At Au, a coarser mesh of k-points changes the quadrupole splitting by 0.06 mm/s.", "So its gradient, in 10²¹ V/m², isn't given as a value: Vzz = −1.94 along c and η = 0.", "By Löwdin's projections in the DFT code, Au's d orbitals hold 9.82 electrons, and dxy + dx²−y² − (dxz + dyz)/2 − dz² is 0.00, with z along the axis of Vzz. These counts move charge from anions to cations, so they compare only between sites with like neighbours, and to about 0.03 electron. A positive imbalance makes Vzz more positive, but uneven p orbitals, which aren't counted, often outweigh it.", "The isomer shift is against a source in Pt, from the density at the nucleus by a straight line that is fitted to the measured shifts of 12 sites. It misses those by nearly a fifth of their range, so the shift isn't given as a value."]}, "run_times": {"this_property": ["r²SCAN single point with electric field gradients (8 atoms, 3,332 k-points): 2.0 min on 4 vCPUs (Intel Xeon).", "r²SCAN single point with electric field gradients on a coarser k-mesh as a check (8 atoms, 1,573 k-points): 96 s on 4 vCPUs (Intel Xeon).", "r²SCAN single point (8 atoms, 810 k-points): 32 s on 4 vCPUs (Intel Xeon).", "Together these used 17 vCPU-minutes."]}}